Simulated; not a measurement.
{"title": "Selective deposition: binding and first reactions of SiMe₂(NMe₂)₂ [bis(dimethylamino)dimethylsilane] on amorphous SiO₂ with 4.1 OH per nm²", "notation": "A star marks what is bound to the surface. Me is methyl and NMe₂ is dimethylamido.", "series": [{"series": "Selective deposition: SiMe₂(NMe₂)₂ [bis(dimethylamino)dimethylsilane] on each surface", "what_changes": "the surface"}, {"series": "Selective deposition: each inhibitor on amorphous SiO₂ with 4.1 OH per nm²", "what_changes": "the inhibitor"}], "method": {"slab": "The slab was cut from a glass that the learned potential PET-MAD-S 1.6 quenched from the melt, and that r²SCAN+rVV10 relaxed to zero stress. Its lower part is held, and the cut bonds there are capped with H or OH. That potential chose which silanols to condense, and annealed the top, and r²SCAN+rVV10 then chose among several forms. For this record DFT relaxed all but the 34 held atoms of the slab's 101 (Si₂₉H₁₂O₆₀), in a periodic cell of 12.05 by 12.04 Å at 91° (1.45 nm²) that is 32.5 Å high.", "dft": "Plane-wave PAW DFT, with a cutoff of 540 eV (around which the plane waves fade out), the Γ point alone, Gaussian smearing of 0.01 eV and a dipole correction. Each gas is one molecule in a box, at the same cutoff. Structures were converged on r²SCAN+rVV10's own forces, to 0.03 eV/Å unless a doubt says otherwise, by our optimiser, in which a learned potential only chooses the next point. Each energy is then a single point with a search for lower electronic states, magnetic ones included. The values in HSE06-D3(BJ), optB88-vdW, rev-vdW-DF2 and ωB97M-V are such single points on r²SCAN+rVV10's structures, and not those methods' own minima or saddles.", "search_for_poses": "Poses of the whole molecule were proposed by the learned potential PET-MAD-S 1.6.0 and another learned potential, from 240 starts and by brief heating. DFT relaxed 6 of the lowest. The bound state is the lowest that stayed whole, of those and of the reactions' own starts, and a lower one may exist.", "search_for_reactions": "The sorts of reaction were chosen by rule, from the molecule's groups and the face's sites. Each was searched with the potential PET-MAD (PET-MAD-S 1.6, learned from r²SCAN without spin), with D3(BJ) added, from many docked starts at a few sites of each kind and from the lowest poses, by climbing from half-made bonds and by driving them. A second search with a learned potential proposed further paths. DFT followed the likeliest paths of the likeliest sorts, going by their tops and by how firmly their products are held. A product is its own path's, and a lower one may lie at another site. A saddle has a negative curvature in DFT, and was followed down on both sides. No barrier was searched for between the gas, the bound state and a path's own start. A lower path, or another reaction altogether, may exist.", "warnings": "The optimiser's points go through the program's interface for dynamics, which can warn of a trajectory's energy whenever the search jumps to an unrelated structure. A real change of electronic state at a given structure shows against its single point, and is then listed as a doubt.", "states": "All of these are r²SCAN+rVV10's, unless a key names another method. An atom's number is its place in the cell, and a bonded neighbour is any atom within about 1.3 times the sum of the covalent radii, which at a saddle can be a mere contact. Energies count from the surface before the step, with any arriving gas far away. An imaginary wavenumber is from DFT's curvature along a direction that the optimiser's model gave, so its size is a lower limit. A slab's gap and edges are those of the whole thin slab at its k-points, surface states and underside included, so they aren't the material's own. Where a molecule has no bound empty level, its LUMO is a state of its box. The dipole is the whole cell's, and is positive where its positive end is on top. Lists of vibrations hold the other atoms still, and so can give a smaller imaginary one. Positions are those of the molecule and the atoms that hold it, with the vacuum along +z."}, "known_errors": ["This method's transition states missed our check against measurements: r²SCAN+rVV10 put 18 of 19, mostly of small molecules on silicon and metals, lower against the gas than experiments do, and was off by 0.38 eV on average (76% of their mean size, or 3.7 decades in a rate at 250 °C), and rev-vdW-DF2 by 0.30 eV (59%). A second check judged r²SCAN+rVV10's mean errors by pass marks that we fixed beforehand. Its measurements are mostly of small molecules, and its desorptions mostly of weakly bound ones, near 200 K. The 55 free-energy barriers to desorption from metals were 22% off, mostly too high, which passes, but is no better than guessing one value for all (rev-vdW-DF2 was 30% off, mostly too low, and misses). Without Au and Ag r²SCAN+rVV10's error is 32%, which would miss. The 31 on bare oxides and graphite were 18% off, which passes (rev-vdW-DF2 was 29% off, and misses). The 20 prefactors of desorption were 1.5 decades off, mostly too high, which only just passes, but is no better than guessing one value for all. The 16 free-energy barriers to a first reaction on metals were 26% off, mostly too low, which misses (rev-vdW-DF2 was 26% off, mostly too low, and misses). The 14 free-energy barriers to a layer's decomposition on metals were 51% off, mostly too high, which misses, and is no better than guessing one value for all (rev-vdW-DF2 was 50% off, and misses). The worst was four times too high, in a perfect layer that left its fragments no free site, and 3 more layers gave no value. The 10 chances that a precursor reacts at a collision were 4.2 decades off, too high in 8, which misses, and is no better than guessing one value for all (rev-vdW-DF2 was 4.0 decades off, too high in 8, and misses). About half of those references are our estimates from the dose that saturates a face, whereas the calculation is for its best site. The 12 chances that H₂ or CH₄ reacts at a collision with a metal were 1.6 decades off, too high in 12, which passes (rev-vdW-DF2 was 1.0 decades off, too high in 10, and passes). The 43 full layers' densities were 27% off, which misses. On metals the outcome was right for 42 of 43 molecules that react on heating, and 18 of 27 that leave whole, which misses. Another 5 of its slowest cases hadn't ended. No rate was checked for a precursor of Mo, Ru or Hf, on a native oxide, or for any precursor on a layer.", "In r²SCAN+rVV10, 39 bound states moved by 0.02 eV on average (1% of the binding), and by 0.2 eV at most. The tops of 34 fastest reactions moved by 0.11 eV (11% of the barrier): four were lower by 0.1 to 0.5 eV, and three were higher, the worst by 0.8 and 1.2 eV. Once a slower reaction's top fell by 0.5 eV, which made it the fastest. Both searches share their potentials and their rules for sites, so they can miss the same path.", "Outside the rates, energies are electronic ones, extrapolated to no smearing, with no zero-point, thermal or entropy terms and no spin–orbit coupling. They hold for this slab and coverage, and the slab's size wasn't varied for this case.", "The face is one ideal slab, without steps, defects or impurities other than any that its description names, and it carries one such molecule in each cell.", "These are calculated steps on ideal slabs, and no forecast of whether or where a film grows, even where the methods agree. A rule that we built on such steps called 22 of 50 published cases of selective deposition rightly (44%), where always saying “no selectivity” gets 25.", "The SiO₂ slab isn't in its lowest form. The values here count from the slab as it was prepared, unless they say otherwise."], "doubts": ["This is one patch of 1.5 nm² of one glass, whose sites differ from each other and from other patches'. It has strained small rings, and hollows about 5 Å deep."], "binding": {"value": {"quantity": "adsorption energy, which is negative where it binds. With its sign turned it's the barrier to desorption, if none lies in the way of adsorption", "eV": {"r²SCAN+rVV10": -1.3, "HSE06-D3(BJ)": -1.28, "optB88-vdW": -1.45, "rev-vdW-DF2": -1.23, "ωB97M-V": -1.21}, "agreement": "The slab's 5 methods with dispersion agree on the sign, and span 0.24 eV, or 18% of r²SCAN+rVV10's value."}, "relaxed_poses_above_the_lowest_in_r²SCAN+rVV10_eV": "0.00, 0.04, 0.14, 0.14, 0.29, 0.50. These are the relaxations' own energies, before any search for a lower magnetic state.", "held_by": "2 hydrogen bonds between its N and the face's H", "shortest_distances_Å": {"its N to the face's H": 1.6}, "states": {"the surface alone": {"bonded_neighbours_Å": {"H93": "O92 0.96", "H101": "O100 0.96"}, "bader_charges_e": {"H93": 0.61, "H101": 0.62}, "gap_eV": {"r²SCAN+rVV10": 6.22, "HSE06-D3(BJ)": 7.34}, "band_edges_from_the_vacuum_eV": {"r²SCAN+rVV10": {"highest_filled": -8.15, "lowest_empty": -1.93}, "HSE06-D3(BJ)": {"highest_filled": -9.09, "lowest_empty": -1.75}}, "dipole_e_Å": -0.49}, "the free molecule": {"bonded_neighbours_Å": {"Si102": "N112 1.72, N121 1.72, C103 1.87, C107 1.87", "N112": "C113 1.45, C111 1.45, Si102 1.72", "N121": "C120 1.45, C122 1.45, Si102 1.72"}, "bader_charges_e": {"Si102": 3.08, "N112": -1.53, "N121": -1.53}, "homo_lumo_gap_eV": {"r²SCAN+rVV10": 4.71, "HSE06-D3(BJ)": 5.07}}, "the bound molecule": {"bonded_neighbours_Å": {"H93": "O92 1.00", "H101": "O100 1.04", "Si102": "N112 1.76, N121 1.77, C103 1.86, C107 1.86", "N112": "C111 1.47, C113 1.47, Si102 1.76", "N121": "C120 1.47, C122 1.48, Si102 1.77"}, "bader_charges_e": {"H93": 0.63, "H101": 0.63, "Si102": 3.06, "N112": -1.49, "N121": -1.48, "sum over the atoms from the gas": 0.17}, "gap_eV": {"r²SCAN+rVV10": 4.89, "HSE06-D3(BJ)": 5.79}, "dipole_e_Å": 0.17}}, "vibrations": {"method": "r²SCAN+rVV10, harmonic, with imaginary wavenumbers written as negative", "moving_atoms": "C6H20N2Si", "zero_point_energy_less_the_reactants_eV": 0.08, "wavenumbers_per_cm": [3133, 3124, 3120, 3118, 3109, 3108, 3098, 3096, 3090, 3056, 3055, 3050, 3021, 3020, 2992, 2983, 2978, 2967, 2877, 2275, 1519, 1515, 1502, 1500, 1496, 1495, 1483, 1480, 1469, 1465, 1454, 1452, 1448, 1447, 1439, 1437, 1288, 1284, 1277, 1275, 1254, 1175, 1174, 1158, 1149, 1126, 1125, 1068, 1065, 1061, 1044, 977, 938, 935, 844, 827, 796, 743, 701, 686, 656, 584, 427, 408, 391, 336, 329, 313, 264, 252, 233, 232, 221, 206, 202, 194, 185, 171, 142, 115, 113, 101, 95, 61, 50, 33, 23]}, "positions_Å": "O92 11.27 0.69 15.78; H93 11.28 1.37 16.52; O100 11.15 5.27 15.82; H101 11.95 4.72 16.18; Si102 12.88 3.06 18.25; C103 14.25 1.85 18.59; H104 15.22 2.35 18.53; H105 14.17 1.41 19.59; H106 14.26 1.03 17.86; C107 12.70 4.31 19.62; H108 12.29 3.82 20.51; H109 12.03 5.12 19.35; H110 13.66 4.75 19.90; C111 11.21 0.95 18.81; N112 11.38 2.18 18.03; C113 10.16 2.98 18.09; H114 10.33 0.41 18.46; H115 12.07 0.29 18.68; H116 11.08 1.15 19.88; H117 9.33 2.47 17.58; H118 10.31 3.94 17.60; H119 9.85 3.17 19.12; C120 14.14 5.08 16.90; N121 13.21 3.94 16.76; C122 13.67 3.07 15.65; H123 13.75 5.80 17.61; H124 14.25 5.58 15.93; H125 15.14 4.76 17.22; H126 13.02 2.20 15.55; H127 14.70 2.73 15.81; H128 13.65 3.63 14.72"}, "reactions": [{"sort": "exchange of its NMe₂ with the face's O–H", "equation": "O–H* + SiMe₂(NMe₂)₂ → O–SiMe₂(NMe₂)* + HNMe₂", "reacting_bonds": {"where_the_path's_search_began": "at an OH bonded to one Si, with that group's own hydrogen", "bonds_to_form": ["H101–N121", "Si102–O100"], "bonds_to_break": ["O100–H101"], "bonds_free_to_break_or_stay": ["Si102–N121"]}, "outcome": "One saddle was found on the path.", "values": [{"quantity": "barrier, from the bound molecule to the highest saddle", "eV": {"r²SCAN+rVV10": 0.5, "HSE06-D3(BJ)": 0.6, "optB88-vdW": 0.45, "rev-vdW-DF2": 0.55, "ωB97M-V": 0.35}, "agreement": "The slab's 5 methods with dispersion span 0.25 eV, or 50% of r²SCAN+rVV10's value."}, {"quantity": "energy of the highest saddle, from the reactants apart", "eV": {"r²SCAN+rVV10": -0.8, "HSE06-D3(BJ)": -0.69, "optB88-vdW": -0.99, "rev-vdW-DF2": -0.68, "ωB97M-V": -0.86}, "agreement": "The slab's 5 methods with dispersion agree on the sign, and span 0.31 eV, or 39% of r²SCAN+rVV10's value."}, {"quantity": "reaction energy with all the products on the surface, from the reactants apart", "eV": {"r²SCAN+rVV10": -1.69, "HSE06-D3(BJ)": -1.67, "optB88-vdW": -1.88, "rev-vdW-DF2": -1.51, "ωB97M-V": -1.75}, "agreement": "The slab's 5 methods with dispersion agree on the sign, and span 0.37 eV, or 22% of r²SCAN+rVV10's value."}, {"quantity": "reaction energy with the by-product in the gas, from the reactants apart", "eV": {"r²SCAN+rVV10": -1.28, "HSE06-D3(BJ)": -1.25, "optB88-vdW": -1.33, "rev-vdW-DF2": -1.14, "ωB97M-V": -1.29}, "agreement": "The slab's 5 methods with dispersion agree on the sign, and span 0.19 eV, or 15% of r²SCAN+rVV10's value."}, {"quantity": "desorption energy of the by-product, which includes the surface's relaxation afterwards, with no barrier searched for", "eV": {"r²SCAN+rVV10": 0.41, "HSE06-D3(BJ)": 0.41, "optB88-vdW": 0.54, "rev-vdW-DF2": 0.37, "ωB97M-V": 0.45}, "agreement": "The slab's 5 methods with dispersion agree on the sign, and span 0.17 eV, or 41% of r²SCAN+rVV10's value."}], "states": [{"state": "the path's start", "is": "a minimum", "energy_eV": -1.19, "lengths_Å": {"H101–N121": 1.52, "Si102–O100": 3.54, "O100–H101": 1.05, "Si102–N121": 1.77}, "bonded_neighbours_Å": {"O100": "H101 1.05, Si79 1.60", "H101": "O100 1.05", "Si102": "N112 1.75, N121 1.77, C103 1.86, C107 1.86", "N121": "C120 1.47, C122 1.48, Si102 1.77"}, "bader_charges_e": {"O100": -1.53, "H101": 0.63, "Si102": 3.06, "N121": -1.47, "sum over the atoms from the gas": 0.18}, "gap_eV": {"r²SCAN+rVV10": 4.89, "HSE06-D3(BJ)": 5.75}, "dipole_e_Å": 0.27}, {"state": "the saddle", "is": "a saddle", "energy_eV": -0.8, "lengths_Å": {"H101–N121": 1.02, "Si102–O100": 2.2, "O100–H101": 1.95, "Si102–N121": 1.93}, "angles_deg": {"O100–H101–N121": 111, "Si102–N121–H101": 102, "H101–O100–Si102": 69, "N121–Si102–O100": 74}, "imaginary_wavenumber_per_cm": 80, "bonded_neighbours_Å": {"O100": "Si79 1.59, Si102 2.20", "H101": "N121 1.02", "Si102": "N112 1.76, N121 1.93, C107 1.87, C103 1.90, O100 2.20", "N121": "H101 1.02, C120 1.49, C122 1.49, Si102 1.93"}, "bader_charges_e": {"O100": -1.61, "H101": 0.45, "Si102": 3.04, "N121": -1.29}, "gap_eV": {"r²SCAN+rVV10": 4.57, "HSE06-D3(BJ)": 5.46}, "dipole_e_Å": -0.08}, {"state": "the path's end", "is": "a minimum", "energy_eV": -1.69, "lengths_Å": {"H101–N121": 1.01, "Si102–O100": 1.68, "O100–H101": 3.0, "Si102–N121": 3.84}, "bonded_neighbours_Å": {"O100": "Si79 1.62, Si102 1.68", "H101": "N121 1.01", "Si102": "O100 1.68, N112 1.75, C103 1.85, C107 1.86", "N121": "H101 1.01, C122 1.46, C120 1.46"}, "bader_charges_e": {"O100": -1.68, "H101": 0.35, "Si102": 3.1, "N121": -1.04}, "gap_eV": {"r²SCAN+rVV10": 3.78, "HSE06-D3(BJ)": 4.73}, "dipole_e_Å": -0.14}, {"state": "the surface after the step", "is": "a minimum", "lengths_Å": {"Si102–O100": 1.66}, "bonded_neighbours_Å": {"O100": "Si79 1.62, Si102 1.66", "Si102": "O100 1.66, N112 1.75, C103 1.85, C107 1.86"}, "bader_charges_e": {"O100": -1.69, "Si102": 3.11}, "gap_eV": {"r²SCAN+rVV10": 4.75, "HSE06-D3(BJ)": 5.63}, "band_edges_from_the_vacuum_eV": {"r²SCAN+rVV10": {"highest_filled": -6.11, "lowest_empty": -1.35}, "HSE06-D3(BJ)": {"highest_filled": -6.8, "lowest_empty": -1.16}}, "dipole_e_Å": -0.01}, {"state": "the leaving gas", "is": "a molecule of C₂H₇N", "lengths_Å": {"H101–N121": 1.01}, "bonded_neighbours_Å": {"H101": "N121 1.01", "N121": "H101 1.01, C122 1.45, C120 1.45"}, "bader_charges_e": {"H101": 0.34, "N121": -1.03}, "homo_lumo_gap_eV": {"r²SCAN+rVV10": 5.14, "HSE06-D3(BJ)": 5.59}}], "vibrations_at_its_top": {"method": "r²SCAN+rVV10, harmonic, with imaginary wavenumbers written as negative", "moving_atoms": "C6H20N2O2Si", "zero_point_energy_less_the_reactants_eV": 0.21, "wavenumbers_per_cm": [3376, 3159, 3155, 3153, 3135, 3133, 3133, 3120, 3115, 3112, 3081, 3064, 3058, 3051, 3048, 3047, 3032, 3016, 2981, 2973, 1519, 1511, 1505, 1504, 1499, 1498, 1491, 1484, 1467, 1463, 1462, 1455, 1452, 1446, 1441, 1432, 1427, 1288, 1279, 1272, 1268, 1249, 1173, 1147, 1129, 1127, 1082, 1078, 1059, 1056, 1027, 968, 911, 895, 871, 850, 825, 812, 789, 732, 708, 646, 608, 557, 542, 455, 421, 394, 370, 366, 365, 341, 319, 308, 298, 283, 271, 254, 244, 230, 223, 186, 181, 161, 153, 137, 117, 112, 77, 74, 46, 37, -71]}, "positions_Å": {"the saddle": "Si79 11.37 6.35 14.91; O100 11.73 5.02 15.68; H101 13.17 3.86 15.06; Si102 12.82 4.13 17.38; C103 14.11 3.39 18.57; H104 15.03 3.98 18.54; H105 13.72 3.49 19.59; H106 14.38 2.34 18.44; C107 12.78 5.87 18.04; H108 13.41 6.55 17.45; H109 13.15 5.89 19.07; H110 11.78 6.29 18.01; C111 11.52 1.98 18.57; N112 11.42 3.08 17.60; C113 10.10 3.72 17.76; H114 10.65 1.33 18.45; H115 12.41 1.38 18.39; H116 11.54 2.34 19.60; H117 9.31 3.03 17.43; H118 10.04 4.63 17.17; H119 9.92 3.97 18.81; C120 14.97 4.63 15.61; N121 13.85 3.68 15.80; C122 14.34 2.28 15.69; H123 14.59 5.65 15.58; H124 15.48 4.41 14.67; H125 15.68 4.52 16.43; H126 15.13 2.12 16.41; H127 14.74 2.14 14.69; H128 13.52 1.59 15.86", "the surface after the step": "Si79 11.31 6.47 14.86; O100 11.64 5.14 15.73; Si102 12.66 4.39 16.79; C103 14.15 3.73 15.90; H104 14.64 4.54 15.35; H105 14.89 3.31 16.58; H106 13.87 2.96 15.18; C107 13.11 5.61 18.12; H108 13.66 6.45 17.70; H109 13.74 5.15 18.88; H110 12.22 6.01 18.60; C111 12.45 2.13 18.29; N112 11.72 3.04 17.40; C113 10.39 3.35 17.95; H114 11.88 1.21 18.42; H115 13.41 1.87 17.86; H116 12.61 2.57 19.29; H117 9.79 2.44 17.99; H118 9.87 4.07 17.32; H119 10.45 3.76 18.97"}}], "rates": {"about": "Rates are by transition-state theory, from each named method's energies on r²SCAN+rVV10's structures, with a value for each temperature. The spread is the range of the methods' logarithms. rev-vdW-DF2 and optB88-vdW are close kin, so their agreement shows little. Gases are ideal, with their translation, rigid rotation, symmetry number and spin. Calculated vibrations are r²SCAN+rVV10's harmonic ones, of the whole molecule and of the surface's light atoms that it engages. A small imaginary one counts as real, and any under 50 cm⁻¹ is raised to that. Every site is taken to cover 0.2 nm², to match the calculated one, to ignore its neighbours and to trap each molecule that strikes it while it's empty. Desorption follows from that by detailed balance. “At once” marks a constant over kT/h, about 10¹³ s⁻¹, where this theory fails and no spread is given. A reaction's rate is how fast an unreacted site is converted for good, if that were its only reaction. A product can fall back until its by-product leaves, or until a further step uses it up, which is assumed to take a second. Only the time that a site spends unreacted is counted, so a rate can exceed that step's. The rate includes the wait for a molecule, so it can't exceed the collisions, and methods that all reach that limit may still differ on the barrier. Tunnelling, other conformers and a weakly bound molecule's free gliding are left out, so the spread isn't the whole error. These are single steps on an ideal face, and not rates of growth.", "celsius": [150, 250, 350, 450], "gas_pressure_Pa": 10, "log10_collisions_with_a_site_per_second": [4.3, 4.3, 4.2, 4.2], "the_whole_molecule": {"vibrations": "calculated", "entropy_of_adsorption_J_per_mol_K_at_250_C_and_1_bar": -232, "desorption": {"log10_prefactor_per_second_at_250_C": 20.2, "arrhenius_activation_energy_eV_at_250_C": {"r²SCAN+rVV10": 1.21, "rev-vdW-DF2": 1.15, "optB88-vdW": 1.36, "HSE06-D3(BJ)": 1.2, "ωB97M-V": 1.13}, "log10_rate_constant_per_second": {"r²SCAN+rVV10": [5.7, 8.5, 10.3, 11.7], "rev-vdW-DF2": [6.5, 9.1, 10.9, 12.1], "optB88-vdW": [3.9, 7.0, 9.1, 10.6], "HSE06-D3(BJ)": [5.9, 8.6, 10.4, 11.8], "ωB97M-V": [6.7, 9.3, 11.0, 12.3], "spread": [2.8, 2.3, 1.9, 1.7]}}, "log10_share_of_sites_taken_if_it_did_not_react": {"r²SCAN+rVV10": [-1.4, -4.2, -6.1, -7.5], "rev-vdW-DF2": [-2.2, -4.8, -6.6, -7.9], "optB88-vdW": [-0.1, -2.8, -4.9, -6.4], "HSE06-D3(BJ)": [-1.5, -4.3, -6.2, -7.6], "ωB97M-V": [-2.4, -5.0, -6.8, -8.0], "spread": [2.3, 2.2, 1.9, 1.6]}}, "reactions": [{"equation": "O–H* + SiMe₂(NMe₂)₂ → O–SiMe₂(NMe₂)* + HNMe₂", "vibrations": "calculated", "over_its_transition_state_from_the_bound_molecule": {"log10_prefactor_per_second_at_250_C": 11.3, "arrhenius_activation_energy_eV_at_250_C": {"r²SCAN+rVV10": 0.6, "rev-vdW-DF2": 0.66, "optB88-vdW": 0.56, "HSE06-D3(BJ)": 0.7, "ωB97M-V": 0.46}, "log10_rate_constant_per_second": {"r²SCAN+rVV10": [4.2, 5.5, 6.5, 7.1], "rev-vdW-DF2": [3.5, 5.0, 6.0, 6.8], "optB88-vdW": [4.7, 5.9, 6.8, 7.4], "HSE06-D3(BJ)": [3.0, 4.6, 5.6, 6.4], "ωB97M-V": [5.8, 6.9, 7.6, 8.1], "spread": [2.8, 2.3, 2.0, 1.7]}}, "log10_reverse_rate_constant_per_second": {"r²SCAN+rVV10": [-1.1, 1.1, 2.5, 3.5], "rev-vdW-DF2": [-0.3, 1.7, 3.0, 4.0], "optB88-vdW": [-1.0, 1.1, 2.5, 3.6], "HSE06-D3(BJ)": [-2.1, 0.2, 1.8, 2.9], "ωB97M-V": [-1.0, 1.1, 2.5, 3.6], "spread": [1.8, 1.5, 1.2, 1.1]}, "desorption_of_its_by_product": {"log10_rate_constant_per_second": {"r²SCAN+rVV10": ["at once", "at once", "at once", "at once"], "rev-vdW-DF2": ["at once", "at once", "at once", "at once"], "optB88-vdW": [11.4, 12.4, 13.0, "at once"], "HSE06-D3(BJ)": [12.9, "at once", "at once", "at once"], "ωB97M-V": [12.5, "at once", "at once", "at once"]}}, "log10_chance_that_a_colliding_molecule_reacts_before_it_leaves": {"r²SCAN+rVV10": [-1.6, -2.9, -3.9, -4.5], "rev-vdW-DF2": [-3.0, -4.1, -4.8, -5.4], "optB88-vdW": [-0.1, -1.1, -2.3, -3.2], "HSE06-D3(BJ)": [-2.9, -4.0, -4.8, -5.3], "ωB97M-V": [-0.9, -2.4, -3.4, -4.1], "spread": [2.9, 3.0, 2.5, 2.2]}, "log10_rate_per_site_per_second": {"r²SCAN+rVV10": [2.7, 1.3, 0.4, -0.3], "rev-vdW-DF2": [1.4, 0.2, -0.6, -1.2], "optB88-vdW": [4.1, 3.1, 1.9, 1.0], "HSE06-D3(BJ)": [1.4, 0.2, -0.6, -1.1], "ωB97M-V": [3.4, 1.9, 0.8, 0.1], "spread": [2.7, 2.9, 2.5, 2.2]}}]}, "run_times": ["placing of the adsorbate's starts, by geometry alone: 4 s on 4 vCPUs (AMD EPYC).", "relaxations with a learned potential, and not DFT, 2 runs (128 atoms): 1 to 68 s each on one shared H100.", "anneals by molecular dynamics, and relaxations with a learned potential, and not DFT, 2 runs (118 to 128 atoms): 36 to 64 s each on one shared H100.", "search for poses with the learned potential PET-MAD-S 1.6.0 and D3 (128 atoms): 1,762 s on 16 vCPUs (AMD EPYC).", "r²SCAN+rVV10 relaxation, with the learned potential PET-MAD choosing the steps, 11 runs (101 to 128 atoms): 36 to 99 s each on 16 vCPUs (AMD EPYC).", "r²SCAN+rVV10 single point, with a search for lower electronic states, 9 runs (101 to 128 atoms): 43 to 80 s each on 16 vCPUs (AMD EPYC).", "r²SCAN+rVV10 relaxation of a molecule in the DFT code, with the learned potential PET-MAD choosing the steps, 2 runs (10 to 27 atoms): 36 to 45 s each on 8 vCPUs (AMD EPYC, Intel Xeon).", "r²SCAN+rVV10 single point of a molecule in the DFT code, with a search for lower electronic states, 2 runs (10 to 27 atoms): 41 to 49 s each on 8 vCPUs (AMD EPYC, Intel Xeon).", "search for the step's paths with the learned potential PET-MAD and D3(BJ) (128 atoms): 5,533 s on 16 vCPUs (AMD EPYC).", "first guesses at the step's saddles with the learned potential PET-MAD and D3(BJ) (128 atoms): 560 s on 16 vCPUs (AMD EPYC).", "searches for saddles and their ends with a learned potential, and not DFT, 3 runs (128 atoms): 43 to 233 s each on one shared H100.", "turning groups about their bonds, with no energies: 2 s on 4 vCPUs (AMD EPYC).", "checks of the proposed structures with the learned potential PET-MAD and D3(BJ) (128 atoms): 361 s on 8 vCPUs (AMD EPYC).", "r²SCAN+rVV10 search for saddles and their ends in the DFT code, with the learned potential PET-MAD choosing the steps (128 atoms): 1,531 s on 16 vCPUs (AMD EPYC).", "rev-vdW-DF2 single point of a molecule in the DFT code, with a search for lower electronic states, 2 runs (10 to 27 atoms): 23 to 28 s each on 8 vCPUs (AMD EPYC, Intel Xeon).", "optB88-vdW single point of a molecule in the DFT code, with a search for lower electronic states, 2 runs (10 to 27 atoms): 22 to 35 s each on 8 vCPUs (AMD EPYC).", "HSE06-D3(BJ) single point of a molecule in the DFT code, with a search for lower electronic states (27 atoms): 12 s on one H200.", "ωB97M-V single point of a molecule in the DFT code, with a search for lower electronic states (27 atoms): 14 s on one H200.", "HSE06-D3(BJ) single point of a molecule in the DFT code, with a search for lower electronic states (10 atoms): 32 s on 8 vCPUs (Intel Xeon).", "ωB97M-V single point of a molecule in the DFT code, with a search for lower electronic states (10 atoms): 66 s on 8 vCPUs (AMD EPYC).", "rev-vdW-DF2 single point, with a search for lower electronic states, 2 runs (101 to 128 atoms): 30 to 40 s each on 16 vCPUs (AMD EPYC).", "optB88-vdW single point, with a search for lower electronic states, 2 runs (101 to 128 atoms): 29 to 53 s each on 16 vCPUs (AMD EPYC).", "HSE06-D3(BJ) single point, with a search for lower electronic states, 2 runs (101 to 128 atoms): 13 to 14 s each on one H200.", "ωB97M-V single point, with a search for lower electronic states, 2 runs (101 to 128 atoms): 31 to 37 s each on one H200.", "rev-vdW-DF2 single points on 4 structures in the DFT code, with a search for lower electronic states (128 atoms): 194 s on 16 vCPUs (AMD EPYC).", "optB88-vdW single points on 4 structures in the DFT code, with a search for lower electronic states (128 atoms): 146 s on 16 vCPUs (AMD EPYC).", "HSE06-D3(BJ) single points on 4 structures in the DFT code, with a search for lower electronic states (128 atoms): 55 s on one H200.", "ωB97M-V single points on 4 structures in the DFT code, with a search for lower electronic states (128 atoms): 106 s on one H200.", "r²SCAN+rVV10 force constants by finite differences in the DFT code, 14 runs (101 to 128 atoms): 98 to 736 s each on 16 vCPUs (AMD EPYC).", "r²SCAN+rVV10 force constants by finite differences in the DFT code, 2 runs (10 to 27 atoms): 199 to 1,889 s each on 8 vCPUs (AMD EPYC)."]}